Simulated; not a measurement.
{"formula": "CoFeCrO4", "space_group": "Imma", "property": "magnetic ground state among collinear orders", "method": {"name": "r²SCAN+U (U = 2.3 eV on Co, 2.5 eV on Fe and 1 eV on Cr)", "program": "dft", "known_error": "On oxides and halides with a U in our tests, it told rightly whether a magnet has a net moment or is an antiferromagnet in 158 of 184, missed measured ordered moments by 0.3 μB on average, and gave an order to 10 of 11 that really have none. Its competing phases and elements may have used one too. Put on one zero, their energies agreed within 0.13 meV per atom in nine of ten, but about one magnetic run in fifty ended in another state."}, "notes": ["The moments are spins alone, and a site's is that within a sphere whose radius is about 0.4 of its atom's shortest bond.", "A label such as O1 counts that element's sites, in the structure's order.", "In our tests on oxides, the gap in r²SCAN with a U missed measured ones by 0.5 eV on average, and was about as often too wide as too narrow."], "caution": "Some of these results are doubtful; see the notes after them.", "values": {"magnetic_order": "ferrimagnetic", "kind_of_order_is_decided_in_this_method": true, "net_moment_μB_per_formula_unit": 1.0, "magnetisation_T": 0.16, "site_moments_μB": {"Co": 2.54, "Fe": -3.73, "Cr": 2.38, "O1": -0.08, "O2": -0.08}, "list_of_orders": [{"order": "the ground state's order (spins opposed in none of the Co–Co pairs at 2.94 Å, none of the Cr–Cr pairs at 2.97 Å, all of the Cr–Fe pairs at 3.46 Å and all of the Co–Fe pairs at 3.54 Å)", "energy_meV_per_magnetic_atom": -143}, {"order": "spins opposed in none of the Co–Co pairs at 2.94 Å, all of the Cr–Cr pairs at 2.97 Å, half of the Cr–Fe pairs at 3.46 Å and all of the Co–Fe pairs at 3.54 Å", "energy_meV_per_magnetic_atom": -114}, {"order": "spins opposed in all of the Co–Co pairs at 2.94 Å, none of the Cr–Cr pairs at 2.97 Å, all of the Cr–Fe pairs at 3.46 Å and half of the Co–Fe pairs at 3.54 Å", "energy_meV_per_magnetic_atom": -104}, {"order": "Co opposed to Fe and Cr (spins opposed in none of the Co–Co pairs at 2.94 Å, none of the Cr–Cr pairs at 2.97 Å, none of the Cr–Fe pairs at 3.46 Å and all of the Co–Fe pairs at 3.54 Å)", "energy_meV_per_magnetic_atom": -75}, {"order": "Co and Fe opposed to Cr (spins opposed in none of the Co–Co pairs at 2.94 Å, none of the Cr–Cr pairs at 2.97 Å, all of the Cr–Fe pairs at 3.46 Å and none of the Co–Fe pairs at 3.54 Å)", "energy_meV_per_magnetic_atom": -63}, {"order": "parallel spins", "energy_meV_per_magnetic_atom": 0}]}, "measured": ["Measured on FeCoCrO4 (spinel, Fd-3m): saturation moment per atom 0.143 μB.", "Measured on CoFeCrO4 (spinel, Fd-3m): saturation moment per atom 0.143 μB (4 K)."], "structure": {"cell": {"a": 5.852, "b": 5.922, "c": 8.415}, "sites": [["Co", "4c", 0.25, 0.25, 0.25], ["Fe", "4e", 0, 0.25, 0.6331], ["Cr", "4a", 0, 0, 0], ["O", "8h", 0, 0.0067, 0.2355], ["O", "8i", 0.23, 0.25, -0.0006]], "relaxed_in": "r²SCAN+U (U = 2.3 eV on Co, 2.5 eV on Fe and 1 eV on Cr)", "starting_structure": "a calculated one from the Materials Project"}, "ground_state": {"method": "r²SCAN+U", "program": "dft", "energy_above_hull_meV_per_atom": 15}, "notes_on_the_results": {"notes": ["By their coarse meshes of k-points, the list's energies can be several meV off.", "Another structure of this formula, one from OQMD in space group P4_122, lies 7 meV per atom below the crystal.", "Spins are parallel out to 2.96 Å, and opposed in all of the Cr–Fe pairs at 3.42 Å and in all of the Co–Fe pairs at 3.45 Å.", "This is the lowest state found from 19 collinear starts. The list's distances and energies, per Co or Fe or Cr atom, are from rougher runs with fewer k-points, on the structure relaxed from parallel spins. With the two compared states relaxed and with the full k-points, this state lies 148 meV per Co or Fe or Cr atom below parallel spins. The list leaves out further states, from −96 up.", "The electrons with a U may settle in several states, and this is the lowest that a search found in this cell."]}}